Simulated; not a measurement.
{"formula": "CsKCd2As2", "space_group": "P4mm", "property": "relaxed structure and formation energy", "method": {"name": "r²SCAN+rVV10", "program": "dft"}, "notes": ["A learned potential took the relaxation's first steps, and DFT finished it. No distortion of lower symmetry was looked for, except any that an order of spins or orbitals brings, so the crystal may be unstable against one.", "The hull is built from a list of measured and predicted phases of these elements, in the same method. Most of those were relaxed by a learned potential and then loosely by DFT, which in a few left the potential's cell as it was.", "A label such as As1 counts that element's sites, in the structure's order.", "The formation energy is relative to bcc Cs, bcc K, hcp Cd and grey As.", "Our list of phases has no other structure of this formula, so none was compared."], "caution": "Some of these results are doubtful; see the notes after them.", "values": {"formation_energy_eV_per_atom": -0.546, "energy_above_hull_meV_per_atom": 15, "cohesive_energy_eV_per_atom": 2.29, "band_gap_eV": 0.6, "gap_is_direct": false, "least_direct_gap_eV": 0.7, "density_g_per_cm3": 5.13, "volume_Å3_per_atom": 29.52, "magnetic_order": "none", "dimensions_of_bonding": 3, "is_polar": true, "nearest_neighbours_Å": {"Cd–As": 2.78, "K–As": 3.42, "Cs–As": 3.57}, "neighbours": {"Cs": "5 As (4 at 3.57 and 1 at 3.71 Å) [distorted CsAs₅ square pyramid]", "K": "5 As (4 at 3.42 and 1 at 4.12 Å) and 4 Cd at 3.57 Å [1 more As at 4.31 Å]", "Cd": "4 As (2 at 2.78 and 2 at 2.82 Å), 4 Cd at 3.24 Å and 2 K at 3.57 Å [CdAs₄ tetrahedron]", "As1": "4 Cd at 2.82 Å, 4 K at 3.42 Å and 1 Cs at 3.71 Å", "As2": "4 Cd at 2.78 Å, 4 Cs at 3.57 Å and 1 K at 4.12 Å [AsCd₄Cs₄ square antiprism]"}, "shortest_distances_of_other_pairs_Å": {"Cs–Cd": 3.84}, "lowest_mixture_of_other_formulas": [{"formula": "CsCdAs", "space_group": "P4/nmm", "share_of_atoms": 0.5, "formation_energy_eV_per_atom": -0.568, "structure_is_by_analogy": true}, {"formula": "KCdAs", "space_group": "P4/nmm", "share_of_atoms": 0.5, "formation_energy_eV_per_atom": -0.555, "structure_is_from": "the Materials Project"}], "energy_above_that_mixture_meV_per_atom": 15}, "structure": {"cell": {"a": 4.583, "c": 8.431}, "sites": [["Cs", "1a", 0, 0, 0], ["K", "1b", 0.5, 0.5, 0.3104], ["Cd", "2c", 0.5, 0, 0.6345], ["As", "1a", 0, 0, 0.4402], ["As", "1b", 0.5, 0.5, 0.8219]], "relaxed_in": "r²SCAN+rVV10", "before_relaxation": {"source": "a calculated one from the Open Quantum Materials Database", "space_group": "P4mm", "cell": {"a": 4.65, "c": 8.422}, "sites": [["Cs", "1a", 0, 0, 0], ["K", "1b", 0.5, 0.5, 0.3054], ["Cd", "2c", 0.5, 0, 0.637], ["As", "1a", 0, 0, 0.441], ["As", "1b", 0.5, 0.5, 0.8291]]}}, "notes_on_the_results": {"notes": ["With a gap as narrow as this crystal's, r²SCAN+rVV10 can put the wrong valley lowest, as it does in Ge.", "Through its 4 As, Cd shares edges with 4 Cd, and corners with 4 Cd (Cd–As–Cd 109 to 111°). That count leaves out Cs and K.", "No moments survive from a start with parallel spins.", "The band gap is indirect, from Z to Γ. The least direct gap lies at Γ.", "At its size, the gap in r²SCAN+rVV10 is typically 20 to 40% too narrow, by our tests, and can be under half the real one."], "on_the_method": {"known_error": "On compounds with a large volume per atom in our tests, it missed measured formation enthalpies by 0.06 eV per atom and volumes by 1.7% on average. Its competing phases and elements may have used any of our builds. Put on one zero, their energies agreed within 0.13 meV per atom in nine of ten, but about one magnetic run in fifty ended in another state."}}, "run_times": {"relaxation_and_ground_state": ["The learned potential PET-MAD, first guess at the structure, which DFT may not use (6 atoms): 8 s on 4 vCPUs (AMD EPYC).", "r²SCAN+rVV10 single point, 3 runs (6 atoms): from 13 s (75 k-points, spin-polarised) to 16 s (256 k-points) on 4 vCPUs (Intel Xeon), summing to 43 s.", "r²SCAN+rVV10 relaxation (6 atoms, 100 k-points, 6 steps): 25 s on 4 vCPUs (Intel Xeon).", "r²SCAN+rVV10 single point with band energies, 2 runs (6 atoms, 128 k-points): 13 s (bands at 6 k-points) and 15 s (bands at 92 k-points) on 4 vCPUs (Intel Xeon).", "Together these used 6.9 vCPU-minutes."]}}